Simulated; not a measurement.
{"formula": "C20H36I2N4NiO2", "space_group": "P-1", "property": "electric field gradients and quadrupole couplings", "method": {"name": "r²SCAN+rVV10", "program": "our DFT code", "known_error": "In our tests on 74 crystals, 83 quadrupole couplings of various elements lay typically 10% from the measured ones, and within 25% four times in five, though small ones can be far off."}, "notes": ["The gradients are for atoms at rest. Vzz is the tensor's principal value of largest size. A coupling is the size of eQVzz/h, for the isotope's tabulated quadrupole moment Q (Stone, IAEA, INDC(NDS)-0833, 2021). A site's number counts its element's sites in the structure's order.", "Spin–orbit coupling is left out, which can move the gradients at and beside I. In our tests it moved some heavy elements' by next to nothing, and Bi's in Bi₂Se₃ by over half.", "The gradient at Ni is less sure than the known error says. In our repeats of gradients over 0.3 × 10²¹ V/m² that passed our other checks, our DFT code's and VASP's sizes differed by over a quarter at 17 of 48 sites of Ni and 12 of 44 of Ir, against 4% of all others.", "Our tests had no ²H, and no ¹⁴N in a molecule. Where water or a CH₃, NH₃ or NH₄ group turns, a measured coupling is an average, and can be far smaller.", "The remaining notes are on the crystal's structure and ground state.", "In a crystal of molecules, the gap in r²SCAN+rVV10 was typically 35 to 45% narrower than by G₀W₀ in our tests."], "caution": "Some of these results are doubtful; see the notes after them.", "structure": {"cell": {"a": 8.153, "b": 8.681, "c": 9.336, "alpha": 72.49, "beta": 74.41, "gamma": 80.29}, "sites": [["N", "2i", 0.0053, 0.2606, 0.1358], ["N", "2i", 0.2333, 0.7225, 0.9248], ["H", "2i", 0.0421, 0.5274, 0.7785], ["H", "2i", 0.0853, 0.9825, 0.3289], ["H", "2i", 0.0944, 0.1335, 0.4155], ["H", "2i", 0.1583, 0.5299, 0.4169], ["H", "2i", 0.2349, 0.3064, 0.159], ["H", "2i", 0.2461, 0.1467, 0.0741], ["H", "2i", 0.2203, 0.7601, 0.2091], ["H", "2i", 0.2527, 0.766, 0.4846], ["H", "2i", 0.2654, 0.8948, 0.5951], ["H", "2i", 0.271, 0.3395, 0.3983], ["H", "2i", 0.353, 0.5077, 0.8549], ["H", "2i", 0.3797, 0.4901, 0.4194], ["H", "2i", 0.3849, 0.8818, 0.9433], ["H", "2i", 0.4114, 0.9607, 0.2461], ["H", "2i", 0.4119, 0.0905, 0.3568], ["H", "2i", 0.4459, 0.7241, 0.1923], ["H", "2i", 0.4543, 0.7972, 0.5019], ["H", "2i", 0.4872, 0.6872, 0.9306], ["Ni", "1a", 0, 0, 0], ["C", "2i", 0.0808, 0.8141, 0.9258], ["C", "2i", 0.0903, 0.6044, 0.8262], ["C", "2i", 0.1626, 0.0769, 0.323], ["C", "2i", 0.1733, 0.2009, 0.1668], ["C", "2i", 0.2412, 0.5931, 0.8649], ["C", "2i", 0.2813, 0.4693, 0.3686], ["C", "2i", 0.3384, 0.0003, 0.348], ["C", "2i", 0.3274, 0.8564, 0.4905], ["C", "2i", 0.3386, 0.696, 0.1565], ["C", "2i", 0.3705, 0.7519, 0.9826], ["O", "2i", 0.3249, 0.5267, 0.2053], ["I", "2i", 0.178, 0.1731, 0.7609]], "relaxed_in": "r²SCAN+rVV10", "starting_structure": "a measured one from the Crystallography Open Database"}, "values": {"sites": {"N1": {"Vzz_1e21_V_per_m2": -5.17, "asymmetry": 0.13, "isotope": "14N", "quadrupole_coupling_size_MHz": 2.55, "highest_NQR_line_MHz": 2.0}, "N2": {"Vzz_1e21_V_per_m2": -5.53, "asymmetry": 0.13, "isotope": "14N", "quadrupole_coupling_size_MHz": 2.73, "highest_NQR_line_MHz": 2.14}, "H1": {"Vzz_1e21_V_per_m2": 2.94, "asymmetry": 0.09, "isotope": "2H", "quadrupole_coupling_size_MHz": 0.203, "highest_NQR_line_MHz": 0.157}, "H2": {"Vzz_1e21_V_per_m2": 2.66, "asymmetry": 0.03, "isotope": "2H", "quadrupole_coupling_size_MHz": 0.183, "highest_NQR_line_MHz": 0.139}, "H3": {"Vzz_1e21_V_per_m2": 2.7, "asymmetry": 0.02, "isotope": "2H", "quadrupole_coupling_size_MHz": 0.187, "highest_NQR_line_MHz": 0.141}, "H4": {"Vzz_1e21_V_per_m2": 2.65, "asymmetry": 0.08, "isotope": "2H", "quadrupole_coupling_size_MHz": 0.183, "highest_NQR_line_MHz": 0.141}, "H5": {"Vzz_1e21_V_per_m2": 2.63, "asymmetry": 0.07, "isotope": "2H", "quadrupole_coupling_size_MHz": 0.182, "highest_NQR_line_MHz": 0.139}, "H6": {"Vzz_1e21_V_per_m2": 2.66, "asymmetry": 0.06, "isotope": "2H", "quadrupole_coupling_size_MHz": 0.184, "highest_NQR_line_MHz": 0.141}, "H7": {"Vzz_1e21_V_per_m2": 2.54, "asymmetry": 0.08, "isotope": "2H", "quadrupole_coupling_size_MHz": 0.176, "highest_NQR_line_MHz": 0.135}, "H8": {"Vzz_1e21_V_per_m2": 2.81, "asymmetry": 0.03, "isotope": "2H", "quadrupole_coupling_size_MHz": 0.194, "highest_NQR_line_MHz": 0.147}, "H9": {"Vzz_1e21_V_per_m2": 2.76, "asymmetry": 0.02, "isotope": "2H", "quadrupole_coupling_size_MHz": 0.191, "highest_NQR_line_MHz": 0.144}, "H10": {"Vzz_1e21_V_per_m2": 2.77, "asymmetry": 0.08, "isotope": "2H", "quadrupole_coupling_size_MHz": 0.191, "highest_NQR_line_MHz": 0.147}, "H11": {"Vzz_1e21_V_per_m2": 3.0, "asymmetry": 0.1, "isotope": "2H", "quadrupole_coupling_size_MHz": 0.207, "highest_NQR_line_MHz": 0.16}, "H12": {"Vzz_1e21_V_per_m2": 2.65, "asymmetry": 0.08, "isotope": "2H", "quadrupole_coupling_size_MHz": 0.183, "highest_NQR_line_MHz": 0.141}, "H13": {"Vzz_1e21_V_per_m2": 2.67, "asymmetry": 0.06, "isotope": "2H", "quadrupole_coupling_size_MHz": 0.184, "highest_NQR_line_MHz": 0.141}, "H14": {"Vzz_1e21_V_per_m2": 2.74, "asymmetry": 0.02, "isotope": "2H", "quadrupole_coupling_size_MHz": 0.19, "highest_NQR_line_MHz": 0.143}, "H15": {"Vzz_1e21_V_per_m2": 2.73, "asymmetry": 0.02, "isotope": "2H", "quadrupole_coupling_size_MHz": 0.189, "highest_NQR_line_MHz": 0.143}, "H16": {"Vzz_1e21_V_per_m2": 2.53, "asymmetry": 0.08, "isotope": "2H", "quadrupole_coupling_size_MHz": 0.175, "highest_NQR_line_MHz": 0.134}, "H17": {"Vzz_1e21_V_per_m2": 2.83, "asymmetry": 0.02, "isotope": "2H", "quadrupole_coupling_size_MHz": 0.195, "highest_NQR_line_MHz": 0.147}, "H18": {"Vzz_1e21_V_per_m2": 2.66, "asymmetry": 0.08, "isotope": "2H", "quadrupole_coupling_size_MHz": 0.184, "highest_NQR_line_MHz": 0.142}, "Ni": {"Vzz_1e21_V_per_m2": -11.3, "asymmetry": 0.97, "isotope": "61Ni", "quadrupole_coupling_size_MHz": 44.4, "highest_NQR_line_MHz": 25.4}, "C1": {"Vzz_1e21_V_per_m2": -3.99, "asymmetry": 0.29}, "C2": {"Vzz_1e21_V_per_m2": -2.27, "asymmetry": 0.53}, "C3": {"Vzz_1e21_V_per_m2": 0.67, "asymmetry": 0.73}, "C4": {"Vzz_1e21_V_per_m2": 3.42, "asymmetry": 0.2}, "C5": {"Vzz_1e21_V_per_m2": -2.24, "asymmetry": 0.71}, "C6": {"Vzz_1e21_V_per_m2": 3.95, "asymmetry": 0.09}, "C7": {"Vzz_1e21_V_per_m2": 0.37, "asymmetry": 0.96}, "C8": {"Vzz_1e21_V_per_m2": 0.57, "asymmetry": 0.52}, "C9": {"Vzz_1e21_V_per_m2": 3.65, "asymmetry": 0.2}, "C10": {"Vzz_1e21_V_per_m2": 3.29, "asymmetry": 0.23}, "O": {"Vzz_1e21_V_per_m2": -18.8, "asymmetry": 0.88, "isotope": "17O", "quadrupole_coupling_size_MHz": 11.7, "highest_NQR_line_MHz": 3.15}, "I": {"Vzz_1e21_V_per_m2": 52.6, "asymmetry": 0.31, "Vzz_axis": "towards a neighbouring Ni", "isotope": "127I", "quadrupole_coupling_size_MHz": 875, "highest_NQR_line_MHz": 258}}}, "ground_state": {"method": "r²SCAN+rVV10", "program": "our DFT code", "energy_above_hull_meV_per_atom": 157, "magnetic_order": "none"}, "notes_on_the_results": {"notes": ["By Löwdin's projections, I's p orbital along the axis of Vzz holds 1.57 electrons, and the two across it 1.93 each on average. These counts move charge from anions to cations, so they compare only between sites with like neighbours, and to about 0.03 electron. In our tests such counts followed large changes of a gradient, but not always those of about 10%.", "Where the asymmetry is near 1, Vzz's sign and axis say little.", "The remaining notes are on the crystal's structure and ground state.", "Its volume ends 7% smaller than in the measured structure from which it began. The calculation leaves out thermal and zero-point expansion."]}, "run_times": {"this_property": ["Our DFT code, r²SCAN+rVV10 single point with electric field gradients (65 atoms, 75 k-points): 48 s on 16 vCPUs (Intel Xeon).", "Our DFT code, r²SCAN+rVV10 single point (65 atoms, 75 k-points): 67 s on 16 vCPUs (Intel Xeon).", "Together these used 31 vCPU-minutes."]}}